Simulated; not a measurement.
{"formula": "PdCuAu5", "space_group": "Cmmm", "property": "orbital make-up of the electronic states", "method": {"name": "r²SCAN, with Löwdin's projections of the states", "program": "our DFT code", "known_error": "In our tests on 61 crystals, our DFT code and VASP agreed within 0.05 eV on a centre and 1 point on a share nine times in ten, but another choice of orbitals often changes a share by 10 to 60% of itself, and typically moves a centre by 0.1 eV, or by 0.3 for an early metal's d and 0.7 for a metal's p."}, "notes": ["Our DFT code projects the states on free atoms' orbitals, made orthogonal by Löwdin's method, and our own script averages over energy, so counts and shares are approximate.", "A shell's centre is the mean energy of the middle 80% of its filled states, over all its element's atoms, and its marks are the means around their 10% and 90% points. Its count includes its share of the bonds, so a formally empty shell has one too.", "Energies are from the Fermi level, and states are counted down to −12 eV. A shell may have gaps between its marks, so its centre is a mean and needn't be a level. Weight in a distant band can pull a mark far out, and the centre too.", "Densities of states are of both spins, and are converged to about 5%, except beside narrow peaks and in dips. Those at the Fermi level are averaged over about 0.1 eV, so beside a steep edge they take in its tail.", "These states are calculated without spin–orbit coupling, which would split Au 5d."], "caution": "Some of these results are doubtful; see the notes after them.", "values": {"filled_shells": {"Pd 4d": {"electrons_per_atom": 9.4, "centre_eV": -2.31, "lower_mark_eV": -5.1, "upper_mark_eV": -1.0}, "Cu 3d": {"electrons_per_atom": 9.9, "centre_eV": -2.02, "lower_mark_eV": -3.8, "upper_mark_eV": -1.4}, "Au 5d": {"electrons_per_atom": 9.7, "centre_eV": -4.29, "lower_mark_eV": -6.2, "upper_mark_eV": -2.1}}, "states_at_the_fermi_level_per_eV_per_atom": 0.31, "mean_states_per_eV_per_atom_in_ranges_from_the_fermi_level": {"−1.5 to 0 eV": 0.73, "−0.3 to 0 eV": 0.31, "0 to 0.3 eV": 0.3, "0 to 1.5 eV": 0.29}, "shares_at_the_fermi_level_percent": {"Au 5d": 24, "Pd 4d": 18, "Cu 3d": 3, "the rest": 55}, "states_at_the_fermi_level_per_eV_per_atom_of_its_element": {"Pd 4d": 0.38, "Cu 3d": 0.074, "Au 5d": 0.1}}, "structure": {"cell": {"a": 5.624, "b": 7.717, "c": 5.733}, "sites": [["Pd", "2a", 0, 0, 0], ["Cu", "2c", 0.5, 0, 0.5], ["Au", "2d", 0, 0, 0.5], ["Au", "8m", 0.25, 0.25, 0.2442]], "relaxed_in": "r²SCAN", "starting_structure": "a calculated one from the Alexandria database"}, "ground_state": {"method": "r²SCAN", "program": "our DFT code", "energy_above_hull_meV_per_atom": 101, "magnetic_order": "none"}, "notes_on_the_results": {"notes": ["Within 1.5 eV of the Fermi level the density of states, per eV and atom and averaged over about 0.1 eV, is highest (2.44) at the lower end of that range. Within 1.5 eV of the Fermi level it is lowest (0.27) at +1.35 eV.", "The rest of the states lies in shells that aren't named, such as most elements' outer s, or in no orbital, as between the atoms. At the Fermi level it is so large that the named shells are a poor description. Most metals' empty p shells aren't projected on, so their neighbours' counts and shares take in part of that weight."]}, "run_times": {"this_property": ["Our DFT code, r²SCAN single point with density of states (7 atoms, 384 k-points, 2,700-point k-mesh for the density of states): 42 s on 16 vCPUs (Intel Xeon)."]}}